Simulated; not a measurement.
{"material": "amorphous Al₀.₆Sc₀.₄O₁.₂₉N₀.₁₄ on monolayer WS₂", "family": "amorphous insulators on monolayer channels", "design": {"channel": "WS2", "host": "Al", "guest": "Sc", "share": 0.4, "nitrogen": 0.1}, "what": "one periodic stack of amorphous Al₀.₆Sc₀.₄O₁.₂₉N₀.₁₄ and monolayer WS₂, with two interfaces", "formula": "Al33Sc22W12H8N9O73S24", "method": "A stack is periodic, with one perfect trigonal prismatic sheet of 12 formula units between the two faces of a film of the insulator. The film was melted and quenched alone by the learned potential PET-MAD, with every mass set to 25 u, and four hydrogens on each face, which extra anions balance (two H₂O in an oxide). Restraints kept it within 21 Å, the anions apart, and each hydrogen on an anion near its face. That potential, with D3's dispersion, laid the sheet on the film and set the stack's height. Then r²SCAN+rVV10 relaxed its atoms for up to about eight steps at Γ, and r²SCAN at one other k-point lined up the sheet and the film's middle by the potentials at their atoms. The insulator's edges are medians over 6 cells of the glass alone, which PET-MAD quenched and r²SCAN relaxed. They are from PBE0 with 1/ε∞ of exact exchange, in one snapshot of PET-MAD's zero-point and 300 K vibrations. The sheet is cut from the 2H crystal, as r²SCAN+rVV10 relaxes that. Its edges are the free sheet's in HSE06, each moved as spin–orbit coupling moves r²SCAN's. The code is our DFT code, but for the crystal, the spin–orbit shifts and the glass's ε∞, which are VASP's.", "check_against_measurements": {"summary": "This method failed its check, against 20 barriers for holes by photoemission on MoS₂ and WS₂ of one or more layers. A change of insulator was 1.31 eV off (root mean square), where 0.5 was allowed and predicting no change gives 1.28. The values were 1.0 eV off, and the worst, one each of TiO₂ and ZnO, 2.5 eV. Three changes of channel on silica were 0.95 eV off, against 0.57. Six conduction edges by internal photoemission were from 0.4 eV too low to 1.4 eV too high. These figures are from before hydrogen was tethered to the anions in the melt. The channel's gap, which the barrier for electrons subtracts, is unchecked, as are the density, the permittivity and the bonds.", "properties": {}}, "caveats": ["The barriers rest on the dipoles of the film's faces, which the potential and the assumed amount of hydrogen set, and the standard errors leave that out. The potential feels no long-range field, and nothing keeps a film unpolarised. So a stack's barriers are for the film's middle, between faces whose own can differ by 2 eV. An insulator that is grown on a sheet may meet it quite differently, and its screening of the sheet's gap isn't included.", "A stack has a gap if r²SCAN gives it over 0.3 eV at its one k-point. The others are averaged in, and the mean is unsound if they are the majority.", "By our own rule, a cell is partly crystallised if its cations' strongest Bragg peak is over half a perfect crystal's. Glassy ones have 0.15 to 0.4 of it, and some lie between.", "The hybrid's gaps of these glasses can miss those of real films by about 2 eV either way. Silica's is 9.9 eV against a measured 8.9 (Afanas'ev and Stesmans, 2000).", "The quick quench leaves defects in some films, such as molecules of water, or silicon with under four anions."], "against_photoemission": "This very pair wasn't compared. In the check's Al₂O₃ on monolayer WS₂, the barrier for holes is 0.32 eV above one group's measured value. Nitrogen moves the valence edge, and this design may miss by another amount.", "this_stack": {"electron_barrier_ev": 2.369, "hole_barrier_ev": 1.468, "r2scan_gap_at_one_k_point_ev": 1.622}, "mean_of_all_stacks": {"electron_barrier_ev": 2.027, "hole_barrier_ev": 1.811, "percent_with_a_gap": 100.0}, "partly_crystallised": false, "strongest_bragg_peak_of_the_cations": 0.252, "closest_pair_across_without_hydrogen": {"atoms": "S–O", "angstrom": 2.85}, "hydrogens_on_no_anion": 0, "oxygens_with_two_or_more_hydrogens": 1, "quench_ps": 14.7, "structure_from_learned_potential": {"lattice_angstrom": [[10.97, 0.0, 0.0], [-5.485, 9.5, 0.0], [0.0, 0.0, 24.088]], "sites_fractional": [["W", 0.1677, 0.6693, 0.0572], ["S", 0.8342, 0.3358, 0.9916], ["S", 0.8355, 0.3374, 0.1205], ["W", 0.3359, 0.0026, 0.0574], ["S", 0.0018, 0.6695, 0.9918], ["S", 0.0004, 0.6697, 0.1215], ["W", 0.1685, 0.1704, 0.0563], ["S", 0.8338, 0.8354, 0.9914], ["S", 0.8326, 0.8348, 0.1206], ["W", 0.3345, 0.5027, 0.0568], ["S", 0.0011, 0.1691, 0.9914], ["S", 0.0009, 0.169, 0.1209], ["W", 0.5022, 0.8355, 0.0579], ["S", 0.1688, 0.5042, 0.9918], ["S", 0.1676, 0.5029, 0.1216], ["W", 0.5013, 0.3361, 0.0567], ["S", 0.1687, 0.0028, 0.9927], ["S", 0.1675, 0.0024, 0.1206], ["W", 0.6664, 0.6681, 0.0563], ["S", 0.3349, 0.3365, 0.9917], ["S", 0.3341, 0.3356, 0.1216], ["W", 0.8337, 0.002, 0.0563], ["S", 0.5007, 0.6699, 0.992], ["S", 0.501, 0.6684, 0.1222], ["W", 0.6679, 0.169, 0.0566], ["S", 0.3375, 0.8357, 0.9939], ["S", 0.3342, 0.8358, 0.1226], ["W", 0.8341, 0.5034, 0.0562], ["S", 0.5008, 0.1682, 0.992], ["S", 0.5019, 0.17, 0.1217], ["W", 0.9999, 0.8347, 0.0563], ["S", 0.6672, 0.5022, 0.9913], ["S", 0.668, 0.5029, 0.1213], ["W", 0.002, 0.3368, 0.0562], ["S", 0.6665, 0.0015, 0.9921], ["S", 0.6691, 0.0037, 0.122], ["Sc", 0.6594, 0.1549, 0.4165], ["O", 0.8852, 0.4776, 0.303], ["O", 0.3664, 0.822, 0.463], ["O", 0.6709, 0.724, 0.2543], ["Al", 0.5452, 0.8548, 0.4257], ["Sc", 0.454, 0.1449, 0.7772], ["Al", 0.7468, 0.5234, 0.5522], ["O", 0.3114, 0.4731, 0.8195], ["O", 0.9865, 0.27, 0.2912], ["O", 0.7249, 0.2501, 0.5451], ["O", 0.1767, 0.8216, 0.5945], ["O", 0.5886, 0.8215, 0.6647], ["O", 0.7282, 0.5545, 0.3492], ["O", 0.8051, 0.6162, 0.7407], ["O", 0.9957, 0.9645, 0.2271], ["Al", 0.8905, 0.1123, 0.4544], ["Al", 0.0401, 0.7589, 0.8523], ["Sc", 0.3495, 0.9797, 0.4201], ["O", 0.4624, 0.9847, 0.8189], ["O", 0.1584, 0.737, 0.804], ["O", 0.2644, 0.6361, 0.5615], ["O", 0.4918, 0.5996, 0.5968], ["O", 0.6991, 0.2221, 0.24], ["O", 0.4978, 0.1107, 0.4737], ["Sc", 0.3346, 0.8441, 0.543], ["N", 0.925, 0.8602, 0.3243], ["N", 0.4477, 0.1695, 0.5922], ["Al", 0.5965, 0.9386, 0.8027], ["Al", 0.3965, 0.4851, 0.6529], ["Al", 0.5537, 0.2295, 0.5289], ["O", 0.205, 0.8452, 0.8927], ["Al", 0.6575, 0.4776, 0.4238], ["Al", 0.1791, 0.3697, 0.4462], ["O", 0.9192, 0.0925, 0.3775], ["Sc", 0.4113, 0.3858, 0.774], ["Sc", 0.3494, 0.2694, 0.3623], ["O", 0.4993, 0.477, 0.4003], ["Al", 0.1316, 0.1221, 0.7161], ["O", 0.3905, 0.8398, 0.2693], ["O", 0.1458, 0.0895, 0.5555], ["Sc", 0.576, 0.5595, 0.306], ["O", 0.8825, 0.1506, 0.5298], ["O", 0.7331, 0.9043, 0.5709], ["O", 0.3702, 0.6448, 0.3979], ["O", 0.7472, 0.4459, 0.6168], ["Al", 0.0654, 0.1986, 0.3344], ["O", 0.3217, 0.5761, 0.6864], ["O", 0.3985, 0.7321, 0.8712], ["O", 0.0636, 0.7998, 0.7081], ["Sc", 0.9376, 0.6702, 0.3339], ["O", 0.6218, 0.4076, 0.5015], ["O", 0.1177, 0.8359, 0.4727], ["O", 0.8062, 0.8081, 0.6626], ["O", 0.5582, 0.7292, 0.475], ["N", 0.5865, 0.3556, 0.7853], ["Al", 0.5106, 0.0641, 0.6342], ["Al", 0.4264, 0.7639, 0.6962], ["O", 0.5513, 0.1706, 0.7029], ["O", 0.1768, 0.2997, 0.7359], ["O", 0.8292, 0.3623, 0.7004], ["Al", 0.9046, 0.7952, 0.7148], ["O", 0.4203, 0.5997, 0.2932], ["Al", 0.4517, 0.5762, 0.441], ["Sc", 0.5511, 0.8214, 0.2923], ["Al", 0.7185, 0.1823, 0.7105], ["O", 0.3013, 0.0394, 0.2536], ["Al", 0.711, 0.5416, 0.808], ["O", 0.5146, 0.9715, 0.38], ["O", 0.3742, 0.8987, 0.6758], ["O", 0.0945, 0.7859, 0.2729], ["O", 0.0808, 0.2017, 0.4703], ["Al", 0.3306, 0.5157, 0.5581], ["O", 0.0928, 0.5932, 0.6755], ["O", 0.4741, 0.7734, 0.7682], ["N", 0.9982, 0.3838, 0.5962], ["O", 0.2209, 0.8296, 0.3669], ["O", 0.0001, 0.1419, 0.6613], ["Sc", 0.1197, 0.0328, 0.4772], ["O", 0.9046, 0.9345, 0.4526], ["O", 0.7445, 0.6771, 0.5652], ["N", 0.7191, 0.1243, 0.6387], ["O", 0.9764, 0.5916, 0.4072], ["O", 0.1729, 0.1302, 0.3132], ["Al", 0.8299, 0.8782, 0.2632], ["O", 0.9891, 0.8831, 0.854], ["O", 0.2854, 0.1608, 0.7684], ["Al", 0.8418, 0.9062, 0.3791], ["Sc", 0.1031, 0.4146, 0.6825], ["N", 0.7142, 0.9189, 0.849], ["O", 0.4903, 0.3467, 0.2956], ["Al", 0.7071, 0.0543, 0.5616], ["N", 0.8803, 0.5833, 0.8419], ["Sc", 0.9281, 0.3656, 0.5101], ["Sc", 0.0095, 0.5962, 0.7498], ["O", 0.1602, 0.5839, 0.3305], ["O", 0.8717, 0.2704, 0.4348], ["O", 0.0412, 0.2211, 0.8433], ["N", 0.2628, 0.35, 0.6065], ["Sc", 0.6776, 0.347, 0.3119], ["Sc", 0.7483, 0.8, 0.5037], ["O", 0.2125, 0.0641, 0.6642], ["Al", 0.2285, 0.7619, 0.3011], ["Al", 0.1041, 0.9551, 0.2844], ["O", 0.1104, 0.4807, 0.46], ["Sc", 0.9178, 0.9957, 0.8274], ["Al", 0.318, 0.819, 0.8439], ["Al", 0.8032, 0.166, 0.278], ["Sc", 0.1963, 0.6712, 0.4197], ["O", 0.6956, 0.0017, 0.4599], ["O", 0.4937, 0.4433, 0.6963], ["Al", 0.1402, 0.3664, 0.7973], ["Al", 0.8104, 0.3192, 0.6181], ["O", 0.5782, 0.5893, 0.816], ["Al", 0.4551, 0.6489, 0.8248], ["O", 0.7521, 0.2175, 0.339], ["O", 0.959, 0.9729, 0.7444], ["Al", 0.2892, 0.1782, 0.603], ["O", 0.3323, 0.4583, 0.4893], ["Al", 0.2854, 0.5308, 0.3396], ["O", 0.9234, 0.5628, 0.5265], ["Sc", 0.6624, 0.4143, 0.7003], ["O", 0.7228, 0.0554, 0.752], ["O", 0.5189, 0.9659, 0.5721], ["N", 0.2069, 0.3564, 0.3712], ["Sc", 0.0788, 0.6052, 0.5957], ["Sc", 0.7962, 0.9868, 0.6802], ["Al", 0.6624, 0.749, 0.6141], ["Al", 0.9559, 0.6759, 0.4667], ["O", 0.0544, 0.4421, 0.7657], ["Al", 0.2043, 0.8924, 0.6623], ["O", 0.7852, 0.649, 0.4551], ["O", 0.7526, 0.9891, 0.2668], ["Sc", 0.9566, 0.3956, 0.3569], ["Sc", 0.0483, 0.2049, 0.5827], ["O", 0.6152, 0.3112, 0.394], ["O", 0.6529, 0.821, 0.3703], ["O", 0.2759, 0.1193, 0.4204], ["H", 0.3533, 0.9873, 0.2509], ["H", 0.0264, 0.0165, 0.1929], ["H", 0.7101, 0.2454, 0.2011], ["H", 0.3666, 0.14, 0.2572], ["H", 0.677, 0.8681, 0.8857], ["H", 0.0468, 0.2422, 0.8825], ["H", 0.8727, 0.5049, 0.867], ["H", 0.2234, 0.9179, 0.9193]]}, "structure_after_r2scan": {"lattice_angstrom": [[10.97, 0.0, 0.0], [-5.485, 9.5, 0.0], [0.0, 0.0, 24.088]], "sites_fractional": [["W", 0.1767, 0.6715, 0.056], ["S", 0.8431, 0.338, 0.9903], ["S", 0.8445, 0.3392, 0.1203], ["W", 0.3439, 0.004, 0.0562], ["S", 0.0095, 0.6706, 0.9908], ["S", 0.0092, 0.6714, 0.1211], ["W", 0.1772, 0.1722, 0.0556], ["S", 0.842, 0.837, 0.99], ["S", 0.8407, 0.8357, 0.1199], ["W", 0.3431, 0.5049, 0.0556], ["S", 0.0098, 0.1714, 0.9903], ["S", 0.0096, 0.1713, 0.1204], ["W", 0.5106, 0.8375, 0.0566], ["S", 0.1769, 0.5056, 0.9902], ["S", 0.1766, 0.5047, 0.121], ["W", 0.5097, 0.3379, 0.0556], ["S", 0.1771, 0.0055, 0.9914], ["S", 0.1765, 0.0042, 0.1204], ["W", 0.6751, 0.67, 0.0554], ["S", 0.3435, 0.3386, 0.9903], ["S", 0.3432, 0.3382, 0.1209], ["W", 0.8424, 0.0039, 0.0553], ["S", 0.5096, 0.6717, 0.9904], ["S", 0.5095, 0.6699, 0.1214], ["W", 0.6767, 0.1711, 0.0557], ["S", 0.3462, 0.8376, 0.9921], ["S", 0.3432, 0.8374, 0.1218], ["W", 0.8428, 0.5048, 0.0555], ["S", 0.5096, 0.1706, 0.9906], ["S", 0.51, 0.1716, 0.1209], ["W", 0.0089, 0.8373, 0.0555], ["S", 0.6758, 0.5039, 0.9901], ["S", 0.6761, 0.5043, 0.1209], ["W", 0.0105, 0.3388, 0.0554], ["S", 0.6755, 0.0038, 0.9906], ["S", 0.6776, 0.0052, 0.1213], ["Sc", 0.6573, 0.1535, 0.4166], ["O", 0.8846, 0.4794, 0.3033], ["O", 0.3644, 0.8223, 0.4628], ["O", 0.6703, 0.7257, 0.2542], ["Al", 0.5411, 0.8526, 0.4262], ["Sc", 0.4519, 0.1425, 0.7777], ["Al", 0.7445, 0.523, 0.5525], ["O", 0.3082, 0.4712, 0.8199], ["O", 0.9842, 0.2699, 0.2908], ["O", 0.722, 0.2471, 0.5451], ["O", 0.1751, 0.8218, 0.5952], ["O", 0.5864, 0.8208, 0.6654], ["O", 0.7265, 0.5548, 0.3493], ["O", 0.8032, 0.6146, 0.7411], ["O", 0.9931, 0.9644, 0.226], ["Al", 0.888, 0.1116, 0.4542], ["Al", 0.0403, 0.7583, 0.8519], ["Sc", 0.3464, 0.9785, 0.4195], ["O", 0.4615, 0.9832, 0.8199], ["O", 0.1571, 0.7342, 0.8039], ["O", 0.2629, 0.6362, 0.5614], ["O", 0.4899, 0.5983, 0.5973], ["O", 0.6948, 0.2204, 0.2414], ["O", 0.4953, 0.1093, 0.4735], ["Sc", 0.333, 0.8456, 0.5434], ["N", 0.9237, 0.861, 0.3245], ["N", 0.4441, 0.1662, 0.5919], ["Al", 0.5966, 0.9385, 0.8031], ["Al", 0.3949, 0.4842, 0.6536], ["Al", 0.5509, 0.2278, 0.5289], ["O", 0.2043, 0.8411, 0.8937], ["Al", 0.6559, 0.4776, 0.424], ["Al", 0.1762, 0.3691, 0.4466], ["O", 0.9169, 0.0918, 0.3773], ["Sc", 0.408, 0.3836, 0.7746], ["Sc", 0.3475, 0.2705, 0.3621], ["O", 0.4976, 0.4773, 0.4004], ["Al", 0.1297, 0.1214, 0.7164], ["O", 0.3875, 0.8413, 0.2694], ["O", 0.144, 0.0903, 0.5556], ["Sc", 0.5755, 0.5622, 0.306], ["O", 0.8805, 0.1491, 0.5297], ["O", 0.732, 0.9046, 0.5718], ["O", 0.3679, 0.6443, 0.3985], ["O", 0.7454, 0.4446, 0.6168], ["Al", 0.0629, 0.1993, 0.3343], ["O", 0.321, 0.5755, 0.6871], ["O", 0.3964, 0.7289, 0.8724], ["O", 0.0615, 0.7982, 0.708], ["Sc", 0.9364, 0.6714, 0.3344], ["O", 0.6209, 0.4068, 0.5014], ["O", 0.1165, 0.8357, 0.4729], ["O", 0.804, 0.8066, 0.663], ["O", 0.5551, 0.7281, 0.4756], ["N", 0.585, 0.3543, 0.7866], ["Al", 0.5084, 0.0631, 0.6343], ["Al", 0.4242, 0.7633, 0.6969], ["O", 0.5491, 0.1711, 0.7031], ["O", 0.1773, 0.2989, 0.7364], ["O", 0.8272, 0.362, 0.7005], ["Al", 0.9029, 0.7936, 0.7149], ["O", 0.4195, 0.6026, 0.2941], ["Al", 0.4493, 0.575, 0.4416], ["Sc", 0.5482, 0.8242, 0.2941], ["Al", 0.716, 0.1822, 0.7108], ["O", 0.3012, 0.0406, 0.2543], ["Al", 0.7089, 0.5415, 0.8088], ["O", 0.512, 0.9687, 0.3793], ["O", 0.3725, 0.8984, 0.6765], ["O", 0.0914, 0.7865, 0.2725], ["O", 0.078, 0.2009, 0.4698], ["Al", 0.3279, 0.5151, 0.5588], ["O", 0.091, 0.591, 0.6755], ["O", 0.4718, 0.7728, 0.7691], ["N", 0.997, 0.3831, 0.5961], ["O", 0.2155, 0.8274, 0.3666], ["O", 0.9979, 0.1424, 0.6627], ["Sc", 0.1179, 0.0339, 0.4772], ["O", 0.9027, 0.9345, 0.4529], ["O", 0.7425, 0.6768, 0.5655], ["N", 0.7174, 0.1241, 0.6391], ["O", 0.9739, 0.5909, 0.4078], ["O", 0.1701, 0.1316, 0.3121], ["Al", 0.8282, 0.8792, 0.2639], ["O", 0.9954, 0.8871, 0.8545], ["O", 0.2838, 0.1587, 0.7691], ["Al", 0.8392, 0.9054, 0.3796], ["Sc", 0.1022, 0.413, 0.682], ["N", 0.7161, 0.9194, 0.849], ["O", 0.4884, 0.3474, 0.2958], ["Al", 0.7055, 0.0547, 0.5621], ["N", 0.878, 0.585, 0.8436], ["Sc", 0.9247, 0.3645, 0.5105], ["Sc", 0.0064, 0.5933, 0.749], ["O", 0.1582, 0.584, 0.3306], ["O", 0.8689, 0.2693, 0.4349], ["O", 0.038, 0.2199, 0.8428], ["N", 0.26, 0.3498, 0.6072], ["Sc", 0.6762, 0.3488, 0.3122], ["Sc", 0.746, 0.8002, 0.504], ["O", 0.2101, 0.0641, 0.6645], ["Al", 0.2246, 0.7611, 0.3007], ["Al", 0.1024, 0.9561, 0.2841], ["O", 0.1068, 0.4795, 0.4599], ["Sc", 0.9194, 0.9955, 0.8272], ["Al", 0.3169, 0.8158, 0.8437], ["Al", 0.801, 0.1664, 0.2787], ["Sc", 0.1944, 0.6706, 0.4203], ["O", 0.6932, 0.0002, 0.4596], ["O", 0.4903, 0.4391, 0.6966], ["Al", 0.1377, 0.3654, 0.7971], ["Al", 0.8092, 0.319, 0.6189], ["O", 0.5761, 0.589, 0.8163], ["Al", 0.4514, 0.6464, 0.8249], ["O", 0.7513, 0.219, 0.3394], ["O", 0.957, 0.9709, 0.7444], ["Al", 0.2873, 0.1781, 0.6033], ["O", 0.3293, 0.4569, 0.4898], ["Al", 0.2836, 0.5317, 0.3399], ["O", 0.9208, 0.5624, 0.5266], ["Sc", 0.6597, 0.4126, 0.7007], ["O", 0.7209, 0.0558, 0.7524], ["O", 0.5176, 0.9645, 0.5724], ["N", 0.2042, 0.3569, 0.3713], ["Sc", 0.0771, 0.606, 0.5958], ["Sc", 0.7936, 0.9856, 0.6809], ["Al", 0.6596, 0.7482, 0.6147], ["Al", 0.954, 0.676, 0.4671], ["O", 0.0515, 0.4395, 0.7651], ["Al", 0.2031, 0.8932, 0.6628], ["O", 0.7839, 0.6499, 0.4548], ["O", 0.7507, 0.9899, 0.2674], ["Sc", 0.955, 0.3967, 0.3575], ["Sc", 0.0445, 0.2027, 0.5836], ["O", 0.6149, 0.3119, 0.3941], ["O", 0.6504, 0.8187, 0.3707], ["O", 0.2734, 0.1182, 0.4192], ["H", 0.353, 0.988, 0.252], ["H", 0.0225, 0.0399, 0.1996], ["H", 0.6829, 0.2217, 0.202], ["H", 0.3662, 0.1415, 0.2582], ["H", 0.6771, 0.8595, 0.8837], ["H", 0.0376, 0.2417, 0.8816], ["H", 0.8724, 0.5049, 0.8669], ["H", 0.2242, 0.9249, 0.9139]]}, "definitions": "The barrier for holes is the channel's valence edge less the insulator's, and that for electrons is the insulator's conduction edge less the channel's. By our own rule, the glass's valence edge passes over one filled level for every 20 anions, which in oxides usually puts it 0.2 to 0.7 eV under the highest, and with nitrogen can put it further. Its conduction edge passes over up to as many empty levels that are spread over fewer than ten atoms.", "run_times": ["r²SCAN and HSE06 on the channel in our DFT code, 2 runs (3 to 12 atoms): 22 to 28 s each on 16 vCPUs (AMD EPYC, Intel Xeon).", "melt, quench and vibrations of the glass with PET-MAD, 6 runs (119 atoms): 2,508 to 2,598 s each on 4 vCPUs (AMD EPYC).", "r²SCAN relaxation of the glass in our DFT code, 6 runs (119 atoms): 114 to 399 s each on 16 vCPUs (AMD EPYC).", "levels of the glass in our DFT code, once with HSE06 and twice with dielectric-dependent PBE0, 6 runs (119 atoms): 229 to 362 s each on 16 vCPUs (AMD EPYC).", "melt and quench of the film with PET-MAD, 16 runs (145 atoms): 1,000 to 2,717 s each on 4 vCPUs (AMD EPYC, Intel Xeon).", "relaxation of the sheet on the film with PET-MAD and D3, 16 runs (181 atoms): 473 to 828 s each on 4 vCPUs (AMD EPYC).", "r²SCAN+rVV10 relaxation of the stack in our DFT code, 16 runs (181 atoms): 80 to 136 s each on 16 vCPUs (AMD EPYC, Intel Xeon)."]}